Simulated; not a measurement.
{"formula": "C13H8Br2ClNO", "space_group": "P-1", "property": "effective masses", "method": {"name": "r²SCAN+rVV10 without spin–orbit coupling or phonons, as the bare bands' conductivity masses, averaged over each edge's carriers at 300 K", "program": "The DFT code and BoltzTraP2 26.3.1"}, "notes": ["A carrier's mass is the harmonic mean over directions.", "The distance to the next band is the least at one k-point, among the states within 0.1 eV of the edge.", "A density-of-states mass gives the effective density of states at 300 K, and can lie under the conductivity mass where a band isn't parabolic.", "Coordinates of k are in the reciprocal axes of the conventional cell.", "The remaining notes are on the crystal's structure and ground state.", "In a crystal of molecules, the gap in r²SCAN+rVV10 was typically 35 to 45% narrower than by G₀W₀ in our tests."], "structure": {"cell": {"a": 7.776, "b": 8.374, "c": 10.878, "alpha": 86.63, "beta": 74.21, "gamma": 65.13}, "sites": [["C", "2i", 0.0132, 0.1038, 0.159], ["C", "2i", 0.0363, 0.6615, 0.6509], ["C", "2i", 0.0728, 0.1577, 0.356], ["C", "2i", 0.0959, 0.0409, 0.2594], ["C", "2i", 0.0928, 0.7157, 0.8461], ["C", "2i", 0.1182, 0.5969, 0.7517], ["C", "2i", 0.2748, 0.9467, 0.4694], ["C", "2i", 0.318, 0.0329, 0.6691], ["C", "2i", 0.3581, 0.9007, 0.5764], ["C", "2i", 0.4103, 0.9826, 0.7681], ["C", "2i", 0.4374, 0.3196, 0.3104], ["C", "2i", 0.4708, 0.1917, 0.2195], ["C", "2i", 0.4824, 0.725, 0.5873], ["H", "2i", 0.0324, 0.0113, 0.0856], ["H", "2i", 0.0542, 0.5709, 0.5763], ["H", "2i", 0.1773, 0.8999, 0.2613], ["H", "2i", 0.1527, 0.2023, 0.5818], ["H", "2i", 0.198, 0.4564, 0.7568], ["H", "2i", 0.3218, 0.8401, 0.3974], ["H", "2i", 0.4025, 0.2279, 0.1416], ["H", "2i", 0.514, 0.6257, 0.5148], ["O", "2i", 0.1997, 0.2001, 0.6616], ["N", "2i", 0.1529, 0.1067, 0.46], ["Br", "2i", 0.203, 0.632, 0.9857], ["Br", "2i", 0.3731, 0.1628, 0.8825], ["Cl", "2i", 0.2897, 0.5387, 0.2941]], "relaxed_in": "r²SCAN+rVV10", "starting_structure": "a measured one from the Crystallography Open Database"}, "values": {"electron_mass_mₑ": 9.9, "electron_masses_by_direction_mₑ": {"at 10° from a": 4.7, "at 11° from the normal to the ac plane": 15, "at 3° from the normal to the ab plane": 42}, "electron_density_of_states_mass_mₑ": 7.6, "effective_density_of_conduction_states_at_300_K_per_cm3": 5.3e+20, "conduction_bottom_at": "Γ", "distance_to_the_next_conduction_band_eV": 0.17, "hole_mass_mₑ": 7.3, "hole_masses_by_direction_mₑ": {"at 20° from [1−10]": 4.1, "at 9° from [110]": 8.7, "at 16° from the normal to the ab plane": 18}, "hole_density_of_states_mass_mₑ": 7.5, "effective_density_of_valence_states_at_300_K_per_cm3": 5.1e+20, "valence_top_at": "near k = (0.21, −0.35, 0.42)", "distance_to_the_next_valence_band_eV": 0.01}, "ground_state": {"method": "r²SCAN+rVV10", "program": "dft", "energy_above_hull_meV_per_atom": 295, "magnetic_order": "none"}, "notes_on_the_results": {"on_the_method": {"known_error": "We have no test on crystals of molecules or on bands as narrow as its electrons' and holes', whose masses depend strongly on the functional, and whose real carriers often hop as small polarons."}}, "run_times": {"this_property": ["r²SCAN+rVV10 single point with band energies, 6 runs (52 atoms, 18 k-points): from 11 s (bands at 1 k-point) to 69 s (bands at 320 k-points) on 16 vCPUs, summing to 3.8 min.", "BoltzTraP2, band interpolation and Boltzmann transport (52 atoms, 5 bands, 327 irreducible k-points): 4 s on 4 vCPUs (Intel Xeon).", "Together these used 61 vCPU-minutes."]}}